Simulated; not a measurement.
{"formula": "Nb4VRu5", "space_group": "P4/mmm", "property": "Mössbauer parameters", "of": {"nucleus": "99Ru"}, "method": {"name": "r²SCAN", "program": "dft", "known_error": "In our tests its isomer shifts missed 11 measured ones by 0.06 mm/s on average, of a range of 1.9."}, "notes": ["The parameters are for atoms at rest. Velocities are for the γ ray of 89.4 keV. The coupling is eQVzz, for the excited level's tabulated quadrupole moment Q of +231 mb (Stone, IAEA, INDC(NDS)-0833, 2021). A site's number counts its element's sites in the structure's order.", "The isomer shift is against Ru metal, from the density at the nucleus by a straight line that is fitted to the measured shifts of 11 sites. Four of those are complex ions, which we calculated in salts of our own choice. We haven't compared this nucleus's calculated couplings with measured ones."], "structure": {"cell": {"a": 3.01, "c": 16.919}, "sites": [["Nb", "2g", 0, 0, 0.1941], ["Nb", "2g", 0, 0, 0.3985], ["V", "1a", 0, 0, 0], ["Ru", "1d", 0.5, 0.5, 0.5], ["Ru", "2h", 0.5, 0.5, 0.0843], ["Ru", "2h", 0.5, 0.5, 0.3034]], "relaxed_in": "r²SCAN", "starting_structure": "a calculated one from the Alexandria database"}, "values": {"sites": {"Ru1": {"isomer_shift_mm_per_s": 0.08, "quadrupole_coupling_mm_per_s": 0.34, "Vzz_1e21_V_per_m2": 4.43, "asymmetry": 0, "Vzz_axis": "along c"}, "Ru2": {"isomer_shift_mm_per_s": 0.05, "quadrupole_coupling_mm_per_s": -0.32, "Vzz_1e21_V_per_m2": -4.14, "asymmetry": 0, "Vzz_axis": "along c (towards a neighbouring Ru)"}, "Ru3": {"isomer_shift_mm_per_s": 0.06, "quadrupole_coupling_mm_per_s": 0.33, "Vzz_1e21_V_per_m2": 4.31, "asymmetry": 0, "Vzz_axis": "along c"}}, "mean_isomer_shift_mm_per_s": 0.06}, "ground_state": {"method": "r²SCAN", "program": "dft", "energy_above_hull_meV_per_atom": 67, "magnetic_order": "none"}, "notes_on_the_results": {"notes": ["By Löwdin's projections, Ru1's d orbitals hold 7.31 electrons, and dxy + dx²−y² − (dxz + dyz)/2 − dz² is −0.04, with z along the axis of Vzz; Ru2's d orbitals hold 7.31 electrons, and dxy + dx²−y² − (dxz + dyz)/2 − dz² is −0.07, with z along the axis of Vzz; Ru3's d orbitals hold 7.32 electrons, and dxy + dx²−y² − (dxz + dyz)/2 − dz² is −0.06, with z along the axis of Vzz. These counts move charge from anions to cations, so they compare only between sites with like neighbours, and to about 0.03 electron. A positive imbalance makes Vzz more positive, but uneven p orbitals, which aren't counted, often outweigh it."]}, "run_times": {"this_property": ["r²SCAN single point with electric field gradients, 2 runs (10 atoms): 22 s (1,350 k-points) and 29 s (2,646 k-points) on 16 vCPUs (AMD EPYC).", "r²SCAN single point (10 atoms, 576 k-points): 30 s on 4 vCPUs (AMD EPYC).", "Together these used 16 vCPU-minutes."]}}